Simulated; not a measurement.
{"material": "amorphous Ba₀.₆Ti₀.₄O₁.₂N₀.₁₃ on GaN", "family": "amorphous insulators on GaN and silicon carbide", "design": {"channel": "GaN", "host": "Ba", "guest": "Ti", "share": 0.4, "nitrogen": 0.1}, "what": "one periodic stack of amorphous Ba₀.₆Ti₀.₄O₁.₂N₀.₁₃ and GaN(0001), with two interfaces", "formula": "Ba26Ga120Ti17H18N126O60", "method": "Quenched from the melt with the learned potential PET-MAD, and partly relaxed in r²SCAN with the channel's inner planes held. The barriers use this stack's line-up, HSE06 edges for the channel, and dielectric-dependent PBE0 edges for the vibrating glass. The channel is two mirrored halves, whose backs are capped with hydrogen and face each other across a gap.", "check_against_measurements": {"summary": "Barriers for holes were compared with 18 photoemission values from three groups, mostly of simple oxides on GaN. A change of insulator within one group's values was 0.63 eV off, against 1.03 eV for predicting no change, but among the metal oxides alone it was hardly better than predicting no change. Barriers for electrons failed the same check (1.6 eV off, no better than no change), and oxynitrides, the interface's own dipole and the other properties are unchecked.", "properties": {"barrier for holes": {"bar": "missed, with an error in a change of 0.63 eV, where 0.5 was allowed and predicting no change gives 1.03", "least_change_taken_as_resolved": "0.65 eV"}}, "failed": {"barrier for electrons": "an error in a change of 1.63 eV, against a bar of 0.50 and 1.60 for predicting no change"}}, "known_limit": "Against 12 measured cases on GaN and SiC, ten of this method's conduction edges were within about 0.8 eV, as often high as low. MgO's was about 3 eV too low, and that of an oxide of Al and Ti 1.5 eV too high. So a change in the barrier for electrons between insulators was no better than predicting none.", "caveats": ["By our own rule, a cell is partly crystallised if its cations' strongest Bragg peak is over half a perfect crystal's. Glassy ones have 0.15 to 0.4 of it, and some lie between.", "The hybrid's gaps of these glasses can miss those of real films by about 2 eV either way. Silica's is 9.9 eV against a measured 8.9 (Afanas'ev and Stesmans, 2000), and MgO's barriers on GaN are 2.3 eV for holes and 0.1 for electrons, against a measured 1.2 and 2.8 (Supardan and colleagues, 2019)."], "quench_ps": 13.8, "partly_crystallised": false, "strongest_bragg_peak_of_the_cations": 0.232, "barriers_ev": {"electrons": 1.59, "holes": 0.139}, "r2scan_gap_at_one_k_point_ev": 0.036, "largest_force_left_ev_angstrom": 0.172, "structure_from_learned_potential": {"lattice_angstrom": [[9.567, 5.524, 0.0], [-9.567, 5.524, 0.0], [0.0, 0.0, 50.811]], "sites_fractional": [["Ga", 0.9983, 0.5013, 0.555], ["Ga", 0.1633, 0.8311, 0.553], ["Ga", 0.0014, 0.9995, 0.5519], ["Ga", 0.1706, 0.3357, 0.5557], ["Ga", 0.3347, 0.6647, 0.5456], ["Ga", 0.3351, 0.172, 0.5504], ["Ga", 0.5228, 0.5044, 0.5517], ["Ga", 0.6712, 0.837, 0.5532], ["Ga", 0.5002, 0.0063, 0.5446], ["Ga", 0.6696, 0.3616, 0.5517], ["Ga", 0.8164, 0.6515, 0.5515], ["Ga", 0.8372, 0.1748, 0.5522], ["N", 0.168, 0.6671, 0.5408], ["N", 0.3293, 0.9988, 0.5391], ["N", 0.1664, 0.1695, 0.5398], ["N", 0.3445, 0.5015, 0.5414], ["N", 0.5027, 0.8377, 0.5409], ["N", 0.4963, 0.3315, 0.537], ["N", 0.6682, 0.6782, 0.5376], ["N", 0.834, 0.0048, 0.5401], ["N", 0.6672, 0.1789, 0.5422], ["N", 0.8424, 0.5033, 0.5374], ["N", 0.9935, 0.8256, 0.5408], ["N", 0.0058, 0.3393, 0.541], ["Ga", 0.1638, 0.666, 0.5008], ["Ga", 0.3302, 0.9999, 0.4999], ["Ga", 0.1661, 0.1675, 0.5012], ["Ga", 0.3344, 0.4967, 0.5011], ["Ga", 0.5022, 0.8331, 0.4996], ["Ga", 0.4995, 0.3329, 0.4996], ["Ga", 0.6672, 0.668, 0.5], ["Ga", 0.834, 0.0004, 0.5013], ["Ga", 0.6699, 0.1715, 0.5006], ["Ga", 0.8352, 0.5008, 0.5001], ["Ga", 0.9982, 0.8318, 0.5015], ["Ga", 0.0019, 0.3352, 0.502], ["N", 0.0, 0.5, 0.4885], ["N", 0.1667, 0.8333, 0.4885], ["N", 0.0, 0.0, 0.4885], ["N", 0.1667, 0.3333, 0.4885], ["N", 0.3333, 0.6667, 0.4885], ["N", 0.3333, 0.1667, 0.4885], ["N", 0.5, 0.5, 0.4885], ["N", 0.6667, 0.8333, 0.4885], ["N", 0.5, 0.0, 0.4885], ["N", 0.6667, 0.3333, 0.4885], ["N", 0.8333, 0.6667, 0.4885], ["N", 0.8333, 0.1667, 0.4885], ["Ga", 0.0, 0.5, 0.45], ["Ga", 0.1667, 0.8333, 0.45], ["Ga", 0.0, 0.0, 0.45], ["Ga", 0.1667, 0.3333, 0.45], ["Ga", 0.3333, 0.6667, 0.45], ["Ga", 0.3333, 0.1667, 0.45], ["Ga", 0.5, 0.5, 0.45], ["Ga", 0.6667, 0.8333, 0.45], ["Ga", 0.5, 0.0, 0.45], ["Ga", 0.6667, 0.3333, 0.45], ["Ga", 0.8333, 0.6667, 0.45], ["Ga", 0.8333, 0.1667, 0.45], ["N", 0.1667, 0.6667, 0.4374], ["N", 0.3333, 1.0, 0.4374], ["N", 0.1667, 0.1667, 0.4374], ["N", 0.3333, 0.5, 0.4374], ["N", 0.5, 0.8333, 0.4374], ["N", 0.5, 0.3333, 0.4374], ["N", 0.6667, 0.6667, 0.4374], ["N", 0.8333, 1.0, 0.4374], ["N", 0.6667, 0.1667, 0.4374], ["N", 0.8333, 0.5, 0.4374], ["N", 0.0, 0.8333, 0.4374], ["N", 1.0, 0.3333, 0.4374], ["Ga", 0.1667, 0.6667, 0.3989], ["Ga", 0.3333, 1.0, 0.3989], ["Ga", 0.1667, 0.1667, 0.3989], ["Ga", 0.3333, 0.5, 0.3989], ["Ga", 0.5, 0.8333, 0.3989], ["Ga", 0.5, 0.3333, 0.3989], ["Ga", 0.6667, 0.6667, 0.3989], ["Ga", 0.8333, 1.0, 0.3989], ["Ga", 0.6667, 0.1667, 0.3989], ["Ga", 0.8333, 0.5, 0.3989], ["Ga", 0.0, 0.8333, 0.3989], ["Ga", 1.0, 0.3333, 0.3989], ["N", 0.0, 0.5, 0.3863], ["N", 0.1667, 0.8333, 0.3863], ["N", 0.0, 0.0, 0.3863], ["N", 0.1667, 0.3333, 0.3863], ["N", 0.3333, 0.6667, 0.3863], ["N", 0.3333, 0.1667, 0.3863], ["N", 0.5, 0.5, 0.3863], ["N", 0.6667, 0.8333, 0.3863], ["N", 0.5, 0.0, 0.3863], ["N", 0.6667, 0.3333, 0.3863], ["N", 0.8333, 0.6667, 0.3863], ["N", 0.8333, 0.1667, 0.3863], ["Ga", 0.0, 0.5, 0.3477], ["Ga", 0.1667, 0.8333, 0.3477], ["Ga", 0.0, 0.0, 0.3477], ["Ga", 0.1667, 0.3333, 0.3477], ["Ga", 0.3333, 0.6667, 0.3477], ["Ga", 0.3333, 0.1667, 0.3477], ["Ga", 0.5, 0.5, 0.3477], ["Ga", 0.6667, 0.8333, 0.3477], ["Ga", 0.5, 0.0, 0.3477], ["Ga", 0.6667, 0.3333, 0.3477], ["Ga", 0.8333, 0.6667, 0.3477], ["Ga", 0.8333, 0.1667, 0.3477], ["N", 0.1667, 0.6667, 0.3351], ["N", 0.3333, 1.0, 0.3351], ["N", 0.1667, 0.1667, 0.3351], ["N", 0.3333, 0.5, 0.3351], ["N", 0.5, 0.8333, 0.3351], ["N", 0.5, 0.3333, 0.3351], ["N", 0.6667, 0.6667, 0.3351], ["N", 0.8333, 1.0, 0.3351], ["N", 0.6667, 0.1667, 0.3351], ["N", 0.8333, 0.5, 0.3351], ["N", 0.0, 0.8333, 0.3351], ["N", 1.0, 0.3333, 0.3351], ["H", 0.3333, 1.0, 0.3151], ["H", 0.1667, 0.1667, 0.3151], ["H", 0.3333, 0.5, 0.3151], ["H", 0.5, 0.8333, 0.3151], ["H", 0.6667, 0.6667, 0.3151], ["H", 0.6667, 0.1667, 0.3151], ["H", 0.8333, 0.5, 0.3151], ["H", 0.0, 0.8333, 0.3151], ["H", 1.0, 0.3333, 0.3151], ["Ga", 0.9987, 0.4995, 0.9987], ["Ga", 0.1677, 0.8299, 0.0099], ["Ga", 0.0019, 0.9978, 0.0011], ["Ga", 0.1657, 0.3314, 0.0004], ["Ga", 0.3368, 0.6685, 0.9991], ["Ga", 0.3334, 0.1709, 0.9988], ["Ga", 0.5032, 0.5004, 0.0074], ["Ga", 0.6703, 0.8335, 0.0013], ["Ga", 0.5022, 0.9993, 0.9989], ["Ga", 0.6701, 0.3335, 0.9983], ["Ga", 0.8378, 0.6618, 0.9982], ["Ga", 0.8341, 0.1651, 0.9994], ["N", 0.1695, 0.6627, 0.013], ["N", 0.3356, 0.0015, 0.0122], ["N", 0.1674, 0.1664, 0.0132], ["N", 0.334, 0.5002, 0.012], ["N", 0.5011, 0.8328, 0.0128], ["N", 0.5032, 0.3325, 0.0126], ["N", 0.6726, 0.6667, 0.0126], ["N", 0.8355, 0.999, 0.0131], ["N", 0.6668, 0.1657, 0.0114], ["N", 0.8332, 0.4974, 0.0129], ["N", 0.9994, 0.8303, 0.0132], ["N", 0.0001, 0.3341, 0.0123], ["Ga", 0.1665, 0.6626, 0.0522], ["Ga", 0.3369, 0.0033, 0.0518], ["Ga", 0.1669, 0.1668, 0.0513], ["Ga", 0.3315, 0.4998, 0.0518], ["Ga", 0.5, 0.8336, 0.0511], ["Ga", 0.5011, 0.3314, 0.0517], ["Ga", 0.6696, 0.6686, 0.0519], ["Ga", 0.8337, 0.0008, 0.0514], ["Ga", 0.6674, 0.167, 0.0505], ["Ga", 0.8332, 0.4994, 0.0508], ["Ga", 0.997, 0.8329, 0.0523], ["Ga", 0.9993, 0.3332, 0.0508], ["N", 0.0, 0.5, 0.0637], ["N", 0.1667, 0.8333, 0.0637], ["N", 0.0, 0.0, 0.0637], ["N", 0.1667, 0.3333, 0.0637], ["N", 0.3333, 0.6667, 0.0637], ["N", 0.3333, 0.1667, 0.0637], ["N", 0.5, 0.5, 0.0637], ["N", 0.6667, 0.8333, 0.0637], ["N", 0.5, 0.0, 0.0637], ["N", 0.6667, 0.3333, 0.0637], ["N", 0.8333, 0.6667, 0.0637], ["N", 0.8333, 0.1667, 0.0637], ["Ga", 0.0, 0.5, 0.1022], ["Ga", 0.1667, 0.8333, 0.1022], ["Ga", 0.0, 0.0, 0.1022], ["Ga", 0.1667, 0.3333, 0.1022], ["Ga", 0.3333, 0.6667, 0.1022], ["Ga", 0.3333, 0.1667, 0.1022], ["Ga", 0.5, 0.5, 0.1022], ["Ga", 0.6667, 0.8333, 0.1022], ["Ga", 0.5, 0.0, 0.1022], ["Ga", 0.6667, 0.3333, 0.1022], ["Ga", 0.8333, 0.6667, 0.1022], ["Ga", 0.8333, 0.1667, 0.1022], ["N", 0.1667, 0.6667, 0.1148], ["N", 0.3333, 1.0, 0.1148], ["N", 0.1667, 0.1667, 0.1148], ["N", 0.3333, 0.5, 0.1148], ["N", 0.5, 0.8333, 0.1148], ["N", 0.5, 0.3333, 0.1148], ["N", 0.6667, 0.6667, 0.1148], ["N", 0.8333, 1.0, 0.1148], ["N", 0.6667, 0.1667, 0.1148], ["N", 0.8333, 0.5, 0.1148], ["N", 0.0, 0.8333, 0.1148], ["N", 1.0, 0.3333, 0.1148], ["Ga", 0.1667, 0.6667, 0.1533], ["Ga", 0.3333, 1.0, 0.1533], ["Ga", 0.1667, 0.1667, 0.1533], ["Ga", 0.3333, 0.5, 0.1533], ["Ga", 0.5, 0.8333, 0.1533], ["Ga", 0.5, 0.3333, 0.1533], ["Ga", 0.6667, 0.6667, 0.1533], ["Ga", 0.8333, 1.0, 0.1533], ["Ga", 0.6667, 0.1667, 0.1533], ["Ga", 0.8333, 0.5, 0.1533], ["Ga", 0.0, 0.8333, 0.1533], ["Ga", 1.0, 0.3333, 0.1533], ["N", 0.0, 0.5, 0.1659], ["N", 0.1667, 0.8333, 0.1659], ["N", 0.0, 0.0, 0.1659], ["N", 0.1667, 0.3333, 0.1659], ["N", 0.3333, 0.6667, 0.1659], ["N", 0.3333, 0.1667, 0.1659], ["N", 0.5, 0.5, 0.1659], ["N", 0.6667, 0.8333, 0.1659], ["N", 0.5, 0.0, 0.1659], ["N", 0.6667, 0.3333, 0.1659], ["N", 0.8333, 0.6667, 0.1659], ["N", 0.8333, 0.1667, 0.1659], ["Ga", 0.0, 0.5, 0.2045], ["Ga", 0.1667, 0.8333, 0.2045], ["Ga", 0.0, 0.0, 0.2045], ["Ga", 0.1667, 0.3333, 0.2045], ["Ga", 0.3333, 0.6667, 0.2045], ["Ga", 0.3333, 0.1667, 0.2045], ["Ga", 0.5, 0.5, 0.2045], ["Ga", 0.6667, 0.8333, 0.2045], ["Ga", 0.5, 0.0, 0.2045], ["Ga", 0.6667, 0.3333, 0.2045], ["Ga", 0.8333, 0.6667, 0.2045], ["Ga", 0.8333, 0.1667, 0.2045], ["N", 0.1667, 0.6667, 0.2171], ["N", 0.3333, 1.0, 0.2171], ["N", 0.1667, 0.1667, 0.2171], ["N", 0.3333, 0.5, 0.2171], ["N", 0.5, 0.8333, 0.2171], ["N", 0.5, 0.3333, 0.2171], ["N", 0.6667, 0.6667, 0.2171], ["N", 0.8333, 1.0, 0.2171], ["N", 0.6667, 0.1667, 0.2171], ["N", 0.8333, 0.5, 0.2171], ["N", 0.0, 0.8333, 0.2171], ["N", 1.0, 0.3333, 0.2171], ["H", 0.3333, 1.0, 0.2371], ["H", 0.1667, 0.1667, 0.2371], ["H", 0.3333, 0.5, 0.2371], ["H", 0.5, 0.8333, 0.2371], ["H", 0.6667, 0.6667, 0.2371], ["H", 0.6667, 0.1667, 0.2371], ["H", 0.8333, 0.5, 0.2371], ["H", 0.0, 0.8333, 0.2371], ["H", 1.0, 0.3333, 0.2371], ["Ti", 0.5277, 0.0466, 0.676], ["Ti", 0.0072, 0.1533, 0.9516], ["O", 0.9912, 0.153, 0.9172], ["Ba", 0.2568, 0.8009, 0.6386], ["O", 0.3642, 0.4961, 0.782], ["O", 0.506, 0.3307, 0.642], ["O", 0.1107, 0.3288, 0.674], ["O", 0.3486, 0.6789, 0.9624], ["O", 0.3553, 0.087, 0.7932], ["O", 0.0508, 0.8463, 0.9053], ["Ti", 0.6412, 0.3994, 0.6666], ["Ba", 0.1469, 0.7465, 0.7103], ["O", 0.2731, 0.5763, 0.7096], ["O", 0.8625, 0.0293, 0.6344], ["Ba", 0.9659, 0.5917, 0.7858], ["O", 0.3244, 0.6287, 0.828], ["Ba", 0.4963, 0.3772, 0.7997], ["Ba", 0.592, 0.2106, 0.611], ["O", 0.6861, 0.8411, 0.5906], ["O", 0.7167, 0.4491, 0.769], ["O", 0.6786, 0.9406, 0.7533], ["N", 0.0092, 0.0003, 0.5896], ["Ba", 0.1461, 0.2197, 0.8742], ["O", 0.4831, 0.3476, 0.7357], ["Ti", 0.8485, 0.0065, 0.6001], ["Ba", 0.8767, 0.6374, 0.6175], ["N", 0.8172, 0.1584, 0.8018], ["O", 0.2421, 0.7943, 0.8776], ["O", 0.5972, 0.9384, 0.8379], ["Ba", 0.554, 0.7631, 0.7912], ["O", 0.3511, 0.8383, 0.7781], ["O", 0.557, 0.8418, 0.916], ["Ba", 0.1055, 0.0467, 0.8097], ["O", 0.898, 0.2962, 0.7489], ["O", 0.7867, 0.8315, 0.6942], ["Ti", 0.1842, 0.0212, 0.6006], ["O", 0.8358, 0.9108, 0.8224], ["N", 0.8556, 0.6102, 0.7185], ["Ba", 0.0657, 0.0618, 0.669], ["O", 0.6106, 0.6129, 0.8245], ["Ba", 0.7596, 0.1479, 0.9064], ["O", 0.7014, 0.6011, 0.6562], ["Ti", 0.6751, 0.5128, 0.7393], ["O", 0.0071, 0.9962, 0.9644], ["Ti", 0.7823, 0.7322, 0.8369], ["Ti", 0.7826, 0.0485, 0.8322], ["Ba", 0.4775, 0.659, 0.8717], ["O", 0.3259, 0.4371, 0.8982], ["O", 0.3844, 0.0348, 0.7364], ["Ti", 0.2912, 0.9533, 0.768], ["O", 0.0802, 0.4349, 0.7941], ["O", 0.6839, 0.3477, 0.9621], ["Ba", 0.1634, 0.4986, 0.9285], ["O", 0.5192, 0.0045, 0.6405], ["O", 0.85, 0.1497, 0.9633], ["Ba", 0.3496, 0.8827, 0.8317], ["O", 0.1795, 0.8571, 0.5895], ["O", 0.4938, 0.9765, 0.9625], ["O", 0.828, 0.1574, 0.5888], ["N", 0.7432, 0.4992, 0.7024], ["O", 0.3771, 0.8848, 0.6861], ["Ba", 0.247, 0.3643, 0.7371], ["Ba", 0.4613, 0.3317, 0.9255], ["Ba", 0.8074, 0.7933, 0.9255], ["O", 0.8539, 0.6585, 0.9629], ["Ti", 0.2479, 0.4696, 0.8093], ["O", 0.3372, 0.1743, 0.9638], ["O", 0.3488, 0.1709, 0.5871], ["O", 0.3606, 0.6039, 0.6501], ["Ti", 0.83, 0.4873, 0.9436], ["O", 0.3344, 0.0758, 0.9061], ["Ba", 0.6312, 0.8285, 0.6514], ["O", 0.6456, 0.6529, 0.7475], ["Ba", 0.0068, 0.3528, 0.622], ["O", 0.9001, 0.4197, 0.9162], ["Ba", 0.8853, 0.9134, 0.7444], ["N", 0.5414, 0.2181, 0.6887], ["O", 0.6749, 0.0385, 0.6885], ["Ba", 0.4202, 0.4563, 0.6159], ["O", 0.1959, 0.0108, 0.854], ["Ti", 0.9623, 0.2567, 0.7789], ["O", 0.7711, 0.377, 0.649], ["O", 0.9995, 0.7827, 0.6715], ["Ba", 0.2191, 0.9335, 0.9475], ["Ba", 0.8625, 0.3166, 0.6977], ["O", 0.056, 0.1659, 0.7688], ["O", 0.7382, 0.5326, 0.9184], ["Ba", 0.9257, 0.6059, 0.8796], ["Ti", 0.5148, 0.8315, 0.9496], ["O", 0.1001, 0.8594, 0.7666], ["O", 0.759, 0.7255, 0.8717], ["N", 0.6661, 0.5041, 0.578], ["O", 0.2027, 0.0137, 0.6343], ["Ti", 0.8261, 0.6945, 0.6855], ["O", 0.1011, 0.5774, 0.668], ["O", 0.8734, 0.1466, 0.8612], ["O", 0.2414, 0.3217, 0.8262], ["O", 0.9052, 0.6729, 0.829], ["Ba", 0.6384, 0.136, 0.7643], ["Ti", 0.2222, 0.5189, 0.6756], ["Ti", 0.2085, 0.9351, 0.8849], ["O", 0.2397, 0.1541, 0.708], ["O", 0.9766, 0.5135, 0.5904], ["O", 0.0019, 0.5238, 0.9636], ["Ti", 0.411, 0.187, 0.7156], ["Ba", 0.538, 0.7951, 0.7179], ["O", 0.6561, 0.8187, 0.9653], ["O", 0.19, 0.3626, 0.591], ["O", 0.1537, 0.3192, 0.964]]}, "structure_after_r2scan": {"lattice_angstrom": [[9.567, 5.524, 0.0], [-9.567, 5.524, 0.0], [0.0, 0.0, 50.811]], "sites_fractional": [["Ga", 0.997, 0.5009, 0.5553], ["Ga", 0.1612, 0.8295, 0.5521], ["Ga", 0.9985, 0.9987, 0.552], ["Ga", 0.1701, 0.3359, 0.5556], ["Ga", 0.3363, 0.6694, 0.5509], ["Ga", 0.3314, 0.1667, 0.5508], ["Ga", 0.5204, 0.5019, 0.5521], ["Ga", 0.6668, 0.8336, 0.5524], ["Ga", 0.494, 0.9978, 0.5519], ["Ga", 0.6678, 0.3577, 0.5519], ["Ga", 0.8144, 0.6487, 0.5528], ["Ga", 0.832, 0.1711, 0.5521], ["N", 0.1668, 0.665, 0.5406], ["N", 0.3279, 0.9966, 0.5391], ["N", 0.1646, 0.1682, 0.5398], ["N", 0.3433, 0.5027, 0.5418], ["N", 0.5033, 0.8365, 0.5393], ["N", 0.4931, 0.3283, 0.5374], ["N", 0.6676, 0.6746, 0.5377], ["N", 0.8317, 0.0026, 0.5398], ["N", 0.663, 0.1753, 0.542], ["N", 0.8405, 0.5022, 0.5377], ["N", 0.9905, 0.8247, 0.5407], ["N", 0.0028, 0.3367, 0.5412], ["Ga", 0.1654, 0.6657, 0.5015], ["Ga", 0.3325, 0.9996, 0.5009], ["Ga", 0.1663, 0.1676, 0.5015], ["Ga", 0.3349, 0.4994, 0.5021], ["Ga", 0.5012, 0.8337, 0.5006], ["Ga", 0.4991, 0.3325, 0.5001], ["Ga", 0.6672, 0.6679, 0.5003], ["Ga", 0.8332, 0.0001, 0.5014], ["Ga", 0.6664, 0.1687, 0.5019], ["Ga", 0.8351, 0.5007, 0.5005], ["Ga", 0.9977, 0.8313, 0.5019], ["Ga", 0.0012, 0.3347, 0.5024], ["N", 0.0, 0.5, 0.4885], ["N", 0.1667, 0.8333, 0.4885], ["N", 0.0, 0.0, 0.4885], ["N", 0.1667, 0.3333, 0.4885], ["N", 0.3333, 0.6667, 0.4885], ["N", 0.3333, 0.1667, 0.4885], ["N", 0.5, 0.5, 0.4885], ["N", 0.6667, 0.8333, 0.4885], ["N", 0.5, 0.0, 0.4885], ["N", 0.6667, 0.3333, 0.4885], ["N", 0.8333, 0.6667, 0.4885], ["N", 0.8333, 0.1667, 0.4885], ["Ga", 0.0, 0.5, 0.45], ["Ga", 0.1667, 0.8333, 0.45], ["Ga", 0.0, 0.0, 0.45], ["Ga", 0.1667, 0.3333, 0.45], ["Ga", 0.3333, 0.6667, 0.45], ["Ga", 0.3333, 0.1667, 0.45], ["Ga", 0.5, 0.5, 0.45], ["Ga", 0.6667, 0.8333, 0.45], ["Ga", 0.5, 0.0, 0.45], ["Ga", 0.6667, 0.3333, 0.45], ["Ga", 0.8333, 0.6667, 0.45], ["Ga", 0.8333, 0.1667, 0.45], ["N", 0.1667, 0.6667, 0.4374], ["N", 0.3333, 1.0, 0.4374], ["N", 0.1667, 0.1667, 0.4374], ["N", 0.3333, 0.5, 0.4374], ["N", 0.5, 0.8333, 0.4374], ["N", 0.5, 0.3333, 0.4374], ["N", 0.6667, 0.6667, 0.4374], ["N", 0.8333, 1.0, 0.4374], ["N", 0.6667, 0.1667, 0.4374], ["N", 0.8333, 0.5, 0.4374], ["N", 0.0, 0.8333, 0.4374], ["N", 1.0, 0.3333, 0.4374], ["Ga", 0.1667, 0.6667, 0.3989], ["Ga", 0.3333, 1.0, 0.3989], ["Ga", 0.1667, 0.1667, 0.3989], ["Ga", 0.3333, 0.5, 0.3989], ["Ga", 0.5, 0.8333, 0.3989], ["Ga", 0.5, 0.3333, 0.3989], ["Ga", 0.6667, 0.6667, 0.3989], ["Ga", 0.8333, 1.0, 0.3989], ["Ga", 0.6667, 0.1667, 0.3989], ["Ga", 0.8333, 0.5, 0.3989], ["Ga", 0.0, 0.8333, 0.3989], ["Ga", 1.0, 0.3333, 0.3989], ["N", 0.0, 0.5, 0.3863], ["N", 0.1667, 0.8333, 0.3863], ["N", 0.0, 0.0, 0.3863], ["N", 0.1667, 0.3333, 0.3863], ["N", 0.3333, 0.6667, 0.3863], ["N", 0.3333, 0.1667, 0.3863], ["N", 0.5, 0.5, 0.3863], ["N", 0.6667, 0.8333, 0.3863], ["N", 0.5, 0.0, 0.3863], ["N", 0.6667, 0.3333, 0.3863], ["N", 0.8333, 0.6667, 0.3863], ["N", 0.8333, 0.1667, 0.3863], ["Ga", 0.0, 0.5, 0.3477], ["Ga", 0.1667, 0.8333, 0.3477], ["Ga", 0.0, 0.0, 0.3477], ["Ga", 0.1667, 0.3333, 0.3477], ["Ga", 0.3333, 0.6667, 0.3477], ["Ga", 0.3333, 0.1667, 0.3477], ["Ga", 0.5, 0.5, 0.3477], ["Ga", 0.6667, 0.8333, 0.3477], ["Ga", 0.5, 0.0, 0.3477], ["Ga", 0.6667, 0.3333, 0.3477], ["Ga", 0.8333, 0.6667, 0.3477], ["Ga", 0.8333, 0.1667, 0.3477], ["N", 0.1667, 0.6667, 0.3351], ["N", 0.3333, 1.0, 0.3351], ["N", 0.1667, 0.1667, 0.3351], ["N", 0.3333, 0.5, 0.3351], ["N", 0.5, 0.8333, 0.3351], ["N", 0.5, 0.3333, 0.3351], ["N", 0.6667, 0.6667, 0.3351], ["N", 0.8333, 1.0, 0.3351], ["N", 0.6667, 0.1667, 0.3351], ["N", 0.8333, 0.5, 0.3351], ["N", 0.0, 0.8333, 0.3351], ["N", 1.0, 0.3333, 0.3351], ["H", 0.3333, 1.0, 0.3151], ["H", 0.1667, 0.1667, 0.3151], ["H", 0.3333, 0.5, 0.3151], ["H", 0.5, 0.8333, 0.3151], ["H", 0.6667, 0.6667, 0.3151], ["H", 0.6667, 0.1667, 0.3151], ["H", 0.8333, 0.5, 0.3151], ["H", 0.0, 0.8333, 0.3151], ["H", 1.0, 0.3333, 0.3151], ["Ga", 0.9966, 0.4993, 0.9983], ["Ga", 0.1666, 0.8302, 0.0091], ["Ga", 0.0, 0.9986, 0.0006], ["Ga", 0.1649, 0.332, 0.9999], ["Ga", 0.3345, 0.6663, 0.9993], ["Ga", 0.3326, 0.1712, 0.9986], ["Ga", 0.5024, 0.5002, 0.0017], ["Ga", 0.6684, 0.8329, 0.0009], ["Ga", 0.5006, 0.9994, 0.9987], ["Ga", 0.668, 0.3337, 0.9982], ["Ga", 0.8357, 0.6624, 0.9978], ["Ga", 0.8321, 0.1657, 0.9996], ["N", 0.1677, 0.6629, 0.0129], ["N", 0.3347, 0.0013, 0.0123], ["N", 0.1657, 0.1665, 0.0131], ["N", 0.3329, 0.4993, 0.012], ["N", 0.4995, 0.8327, 0.0127], ["N", 0.5018, 0.3328, 0.0124], ["N", 0.6711, 0.6667, 0.0123], ["N", 0.8337, 0.9994, 0.013], ["N", 0.6651, 0.1657, 0.0116], ["N", 0.8321, 0.4981, 0.0128], ["N", 0.9987, 0.8314, 0.013], ["N", 0.9988, 0.3342, 0.0123], ["Ga", 0.1665, 0.6628, 0.0518], ["Ga", 0.3366, 0.0033, 0.0515], ["Ga", 0.1668, 0.1671, 0.051], ["Ga", 0.3328, 0.4995, 0.051], ["Ga", 0.4999, 0.8335, 0.0508], ["Ga", 0.5011, 0.3331, 0.0509], ["Ga", 0.6678, 0.6669, 0.051], ["Ga", 0.8332, 0.0005, 0.0511], ["Ga", 0.6669, 0.1672, 0.0503], ["Ga", 0.8329, 0.4995, 0.0505], ["Ga", 0.9967, 0.8329, 0.0519], ["Ga", 0.9996, 0.3334, 0.0505], ["N", 0.0, 0.5, 0.0637], ["N", 0.1667, 0.8333, 0.0637], ["N", 0.0, 0.0, 0.0637], ["N", 0.1667, 0.3333, 0.0637], ["N", 0.3333, 0.6667, 0.0637], ["N", 0.3333, 0.1667, 0.0637], ["N", 0.5, 0.5, 0.0637], ["N", 0.6667, 0.8333, 0.0637], ["N", 0.5, 0.0, 0.0637], ["N", 0.6667, 0.3333, 0.0637], ["N", 0.8333, 0.6667, 0.0637], ["N", 0.8333, 0.1667, 0.0637], ["Ga", 0.0, 0.5, 0.1022], ["Ga", 0.1667, 0.8333, 0.1022], ["Ga", 0.0, 0.0, 0.1022], ["Ga", 0.1667, 0.3333, 0.1022], ["Ga", 0.3333, 0.6667, 0.1022], ["Ga", 0.3333, 0.1667, 0.1022], ["Ga", 0.5, 0.5, 0.1022], ["Ga", 0.6667, 0.8333, 0.1022], ["Ga", 0.5, 0.0, 0.1022], ["Ga", 0.6667, 0.3333, 0.1022], ["Ga", 0.8333, 0.6667, 0.1022], ["Ga", 0.8333, 0.1667, 0.1022], ["N", 0.1667, 0.6667, 0.1148], ["N", 0.3333, 1.0, 0.1148], ["N", 0.1667, 0.1667, 0.1148], ["N", 0.3333, 0.5, 0.1148], ["N", 0.5, 0.8333, 0.1148], ["N", 0.5, 0.3333, 0.1148], ["N", 0.6667, 0.6667, 0.1148], ["N", 0.8333, 1.0, 0.1148], ["N", 0.6667, 0.1667, 0.1148], ["N", 0.8333, 0.5, 0.1148], ["N", 0.0, 0.8333, 0.1148], ["N", 1.0, 0.3333, 0.1148], ["Ga", 0.1667, 0.6667, 0.1533], ["Ga", 0.3333, 1.0, 0.1533], ["Ga", 0.1667, 0.1667, 0.1533], ["Ga", 0.3333, 0.5, 0.1533], ["Ga", 0.5, 0.8333, 0.1533], ["Ga", 0.5, 0.3333, 0.1533], ["Ga", 0.6667, 0.6667, 0.1533], ["Ga", 0.8333, 1.0, 0.1533], ["Ga", 0.6667, 0.1667, 0.1533], ["Ga", 0.8333, 0.5, 0.1533], ["Ga", 0.0, 0.8333, 0.1533], ["Ga", 1.0, 0.3333, 0.1533], ["N", 0.0, 0.5, 0.1659], ["N", 0.1667, 0.8333, 0.1659], ["N", 0.0, 0.0, 0.1659], ["N", 0.1667, 0.3333, 0.1659], ["N", 0.3333, 0.6667, 0.1659], ["N", 0.3333, 0.1667, 0.1659], ["N", 0.5, 0.5, 0.1659], ["N", 0.6667, 0.8333, 0.1659], ["N", 0.5, 0.0, 0.1659], ["N", 0.6667, 0.3333, 0.1659], ["N", 0.8333, 0.6667, 0.1659], ["N", 0.8333, 0.1667, 0.1659], ["Ga", 0.0, 0.5, 0.2045], ["Ga", 0.1667, 0.8333, 0.2045], ["Ga", 0.0, 0.0, 0.2045], ["Ga", 0.1667, 0.3333, 0.2045], ["Ga", 0.3333, 0.6667, 0.2045], ["Ga", 0.3333, 0.1667, 0.2045], ["Ga", 0.5, 0.5, 0.2045], ["Ga", 0.6667, 0.8333, 0.2045], ["Ga", 0.5, 0.0, 0.2045], ["Ga", 0.6667, 0.3333, 0.2045], ["Ga", 0.8333, 0.6667, 0.2045], ["Ga", 0.8333, 0.1667, 0.2045], ["N", 0.1667, 0.6667, 0.2171], ["N", 0.3333, 1.0, 0.2171], ["N", 0.1667, 0.1667, 0.2171], ["N", 0.3333, 0.5, 0.2171], ["N", 0.5, 0.8333, 0.2171], ["N", 0.5, 0.3333, 0.2171], ["N", 0.6667, 0.6667, 0.2171], ["N", 0.8333, 1.0, 0.2171], ["N", 0.6667, 0.1667, 0.2171], ["N", 0.8333, 0.5, 0.2171], ["N", 0.0, 0.8333, 0.2171], ["N", 1.0, 0.3333, 0.2171], ["H", 0.3333, 1.0, 0.2371], ["H", 0.1667, 0.1667, 0.2371], ["H", 0.3333, 0.5, 0.2371], ["H", 0.5, 0.8333, 0.2371], ["H", 0.6667, 0.6667, 0.2371], ["H", 0.6667, 0.1667, 0.2371], ["H", 0.8333, 0.5, 0.2371], ["H", 0.0, 0.8333, 0.2371], ["H", 1.0, 0.3333, 0.2371], ["Ti", 0.4915, 0.0313, 0.6756], ["Ti", 0.9988, 0.1538, 0.9516], ["O", 0.9763, 0.1541, 0.9175], ["Ba", 0.2602, 0.7838, 0.6318], ["O", 0.3236, 0.4691, 0.7827], ["O", 0.4664, 0.3073, 0.6419], ["O", 0.0915, 0.32, 0.6699], ["O", 0.3404, 0.674, 0.9627], ["O", 0.3129, 0.0496, 0.7929], ["O", 0.0354, 0.8544, 0.9055], ["Ti", 0.5978, 0.3811, 0.667], ["Ba", 0.1065, 0.7324, 0.7056], ["O", 0.2196, 0.556, 0.7083], ["O", 0.8466, 0.0152, 0.6348], ["Ba", 0.9357, 0.5787, 0.7826], ["O", 0.289, 0.6011, 0.8291], ["Ba", 0.4532, 0.3483, 0.8009], ["Ba", 0.5755, 0.2044, 0.6111], ["O", 0.6783, 0.8317, 0.5896], ["O", 0.6764, 0.4376, 0.7713], ["O", 0.6236, 0.9182, 0.7549], ["N", 0.0015, 0.0006, 0.5896], ["Ba", 0.1184, 0.208, 0.8737], ["O", 0.4403, 0.3138, 0.7394], ["Ti", 0.8355, 0.9953, 0.6003], ["Ba", 0.8697, 0.6161, 0.6241], ["N", 0.7816, 0.1423, 0.8036], ["O", 0.2066, 0.7808, 0.8776], ["O", 0.5502, 0.9121, 0.8351], ["Ba", 0.5118, 0.7338, 0.7916], ["O", 0.2614, 0.7801, 0.7772], ["O", 0.5395, 0.8319, 0.9162], ["Ba", 0.0635, 0.0244, 0.8089], ["O", 0.847, 0.279, 0.7508], ["O", 0.7317, 0.8058, 0.6967], ["Ti", 0.1712, 0.0097, 0.6011], ["O", 0.7934, 0.8879, 0.8218], ["N", 0.8126, 0.5869, 0.7198], ["Ba", 0.0523, 0.0534, 0.6675], ["O", 0.5801, 0.5885, 0.825], ["Ba", 0.7403, 0.1469, 0.9089], ["O", 0.6553, 0.577, 0.6576], ["Ti", 0.6295, 0.4908, 0.7409], ["O", 0.0, 0.9968, 0.9641], ["Ti", 0.7537, 0.7134, 0.8362], ["Ti", 0.7385, 0.0231, 0.8327], ["Ba", 0.4583, 0.6492, 0.8704], ["O", 0.3074, 0.4269, 0.8978], ["O", 0.3387, 0.9991, 0.7357], ["Ti", 0.2365, 0.9198, 0.7669], ["O", 0.0428, 0.4178, 0.794], ["O", 0.6796, 0.3464, 0.9621], ["Ba", 0.1552, 0.4967, 0.9275], ["O", 0.5056, 0.9999, 0.6404], ["O", 0.843, 0.1517, 0.9636], ["Ba", 0.2961, 0.8469, 0.8299], ["O", 0.1649, 0.8502, 0.5885], ["O", 0.4877, 0.9752, 0.9625], ["O", 0.8189, 0.147, 0.5885], ["N", 0.6977, 0.4729, 0.7045], ["O", 0.3411, 0.865, 0.6832], ["Ba", 0.2132, 0.3497, 0.7373], ["Ba", 0.4481, 0.3324, 0.9257], ["Ba", 0.7923, 0.7901, 0.9244], ["O", 0.8543, 0.6627, 0.9625], ["Ti", 0.2066, 0.4446, 0.8096], ["O", 0.33, 0.1689, 0.9637], ["O", 0.3354, 0.1605, 0.5875], ["O", 0.3443, 0.5988, 0.6511], ["Ti", 0.8231, 0.489, 0.9436], ["O", 0.323, 0.0713, 0.9059], ["Ba", 0.6145, 0.8288, 0.6531], ["O", 0.5891, 0.6258, 0.7468], ["Ba", 0.9968, 0.3402, 0.6208], ["O", 0.8914, 0.4214, 0.916], ["Ba", 0.8351, 0.8971, 0.7454], ["N", 0.4978, 0.1982, 0.6897], ["O", 0.6368, 0.0245, 0.6899], ["Ba", 0.4173, 0.4645, 0.6166], ["O", 0.1716, 0.0059, 0.8541], ["Ti", 0.9214, 0.2402, 0.7794], ["O", 0.7344, 0.365, 0.6506], ["O", 0.9424, 0.7621, 0.6725], ["Ba", 0.2063, 0.9302, 0.9468], ["Ba", 0.8141, 0.3013, 0.6999], ["O", 0.0156, 0.1521, 0.7683], ["O", 0.7251, 0.5296, 0.919], ["Ba", 0.9141, 0.6066, 0.8789], ["Ti", 0.5045, 0.827, 0.9499], ["O", 0.0488, 0.8514, 0.7657], ["O", 0.7372, 0.7104, 0.8712], ["N", 0.6628, 0.4988, 0.5783], ["O", 0.1803, 0.9841, 0.6347], ["Ti", 0.7732, 0.671, 0.6881], ["O", 0.0762, 0.5694, 0.661], ["O", 0.8244, 0.1117, 0.8629], ["O", 0.1972, 0.2936, 0.8258], ["O", 0.8889, 0.6719, 0.8278], ["Ba", 0.5912, 0.1164, 0.7677], ["Ti", 0.1911, 0.5084, 0.6733], ["Ti", 0.1912, 0.934, 0.8847], ["O", 0.2017, 0.1373, 0.7092], ["O", 0.9715, 0.5104, 0.5906], ["O", 0.9979, 0.5235, 0.9633], ["Ti", 0.3693, 0.1611, 0.7174], ["Ba", 0.4843, 0.7786, 0.7183], ["O", 0.6513, 0.8209, 0.965], ["O", 0.1893, 0.3642, 0.5909], ["O", 0.1487, 0.3187, 0.9636]]}, "definitions": "The barrier for holes is the channel's valence edge less the insulator's, and that for electrons is the insulator's conduction edge less the channel's. By our own rule, the glass's valence edge passes over one filled level for every 20 anions, which in oxides usually puts it 0.2 to 0.7 eV under the highest, and with nitrogen can put it further. Its conduction edge passes over up to as many empty levels that are spread over fewer than ten atoms.", "run_times": ["r²SCAN and HSE06 on the channel's crystal (4 atoms): 11 s on 16 vCPUs (Intel Xeon).", "melt, quench and vibrations of the glass with PET-MAD, 6 runs (98 atoms): 744 to 1,005 s each on 4 vCPUs (Intel Xeon).", "r²SCAN relaxation of the glass in the DFT code, 6 runs (98 atoms): 299 to 1,301 s each on 16 vCPUs (AMD EPYC, Intel Xeon).", "levels of the glass in the DFT code, once with HSE06 and twice with dielectric-dependent PBE0, 6 runs (98 atoms): 352 to 414 s each on 16 vCPUs (AMD EPYC).", "melt and quench of the insulator on the channel with PET-MAD, 10 runs (277 atoms): 538 to 1,816 s each on 16 vCPUs (AMD EPYC, Intel Xeon).", "r²SCAN relaxation of the stack in the DFT code, 10 runs (367 atoms): 672 to 2,663 s each on 16 vCPUs (AMD EPYC, Intel Xeon)."]}